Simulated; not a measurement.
{"formula": "Rb2HgNiF6", "space_group": "Fm-3m", "property": "magnetic ordering temperature, exchange couplings and magnons", "method": {"name": "r²SCAN+U (U = 2.4 eV on Ni) fit to collinear orders' energies, with a classical Monte Carlo", "program": "The DFT code and UppASD 6.0.2", "known_error": "On oxides and fluorides with a U it was mostly too low, and came within a quarter of the measured ordering temperature for 7 of 9 in our first test but only 1 of 11 in a second, where it gave 0.1 to 2 times the measured one, and it was far too high for a ferromagnetic iodide."}, "notes": ["The couplings are from the energies of collinear orders, with the relaxed crystal held. 10 runs were made, in cells of up to 40 atoms. The k-meshes have 16 to 36 points.", "The magnons are from linear spin-wave theory without anisotropy.", "The Curie–Weiss temperature is much rougher than an ordering temperature, and can have the wrong sign where couplings compete.", "A coupling's neighbours are the number of such pairs that an atom of its first site has, on average.", "With the same couplings, quantum spins S would have mean-field and Curie–Weiss temperatures (S + 1)/S times as large as these classical ones.", "With a U the couplings and magnons may still be too strong. Classical spins order too low, which can hide that in the temperature.", "The values leave out spin–orbit coupling.", "The remaining notes are on the crystal's structure and ground state.", "In our tests on five chlorides and bromides, the gap in r²SCAN with a U was up to 1.5 eV too narrow. We have tested no fluoride, whose gap may be several eV too narrow.", "r²SCAN+U can choose the wrong magnetic order, or give one to a crystal that really has none."], "caution": "Some of these results are doubtful; see the notes after them.", "values": {"neel_temperature_K": 11, "mean_field_temperature_K": 24, "curie_weiss_temperature_K": -56, "model_keeps_the_order": true, "magnon_bandwidth_meV": 11, "fastest_magnon_speed_km_per_s": 7.1, "slowest_magnon_speed_km_per_s": 2.4, "mean_spins_with_what_they_induce_μB": {"Ni": 2.0}, "chief_couplings": [{"pair": "Ni–Ni", "distance_Å": 6.07, "neighbours": 12, "spins": "67% opposed", "J_meV": -1.29}, {"pair": "Ni–Ni", "distance_Å": 8.59, "neighbours": 6, "spins": "parallel", "J_meV": 0.16}]}, "structure": {"cell": {"a": 8.587}, "sites": [["Rb", "8c", 0.25, 0.25, 0.25], ["Hg", "4a", 0, 0, 0], ["Ni", "4b", 0.5, 0.5, 0.5], ["F", "24e", 0.2663, 0, 0]], "relaxed_in": "r²SCAN+U (U = 2.4 eV on Ni)", "starting_structure": "a calculated one from the Alexandria database"}, "ground_state": {"method": "r²SCAN+U", "program": "dft", "energy_above_hull_meV_per_atom": 0, "magnetic_order": "antiferromagnetic"}, "notes_on_the_results": {"notes": ["They are fitted to E = −Σ J e·e over pairs of unit vectors, so a positive J favours parallel spins. There are 2 couplings, out to 8.6 Å, which take in those of longer bonds. The fit misses the energies by 0.01 meV per spin, where those energies span 10 meV per spin.", "All of one atom's couplings add up to: Ni +6.15 meV. In such a sum each counts as positive where it favours this order. In the model, parallel spins lie 10 meV per spin above this order, with the structure held.", "In the model this order is stable against every small turn, so no spiral, canting or other order lies lower.", "Couplings that oppose this order cancel 46% of those that favour it. The Monte Carlo's figure is sensitive to errors in that share."]}, "run_times": {"this_property": ["r²SCAN+U single point, 6 runs (spin-polarised): from 22 s (20 atoms, 32 k-points) to 50 s (40 atoms, 16 k-points) on 4 vCPUs (Intel Xeon), summing to 3.3 min.", "r²SCAN+U single point, 4 runs (40 atoms, 16 k-points, spin-polarised): 14 to 36 s each on 16 vCPUs (Intel Xeon), summing to 1.9 min.", "UppASD, classical Heisenberg Monte Carlo temperature scan with the model's ground state and spin waves (2 spins and 18 couplings per cell, supercells of some thousands of spins): 25 s on 16 vCPUs (AMD EPYC).", "Together these used 50 vCPU-minutes."]}}